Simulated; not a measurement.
{"material": "amorphous SiO₂/largely crystalline HfO₂ with an oxide layer of 75% Mo and 25% Pb", "family": "dipole layers between amorphous silica and largely crystalline hafnia", "design": {"dopant": "Mo", "codopant": "Pb", "share": 25}, "added_cations_1e14_per_cm2": {"Mo": 5.44, "Pb": 1.81}, "method": "Learned potentials made this structure. NEP89 quenched the two films, and PET-MAD relaxed them, and then, with every mass set to 25 u, melted the middle of the stack at 5000 K, held it at 3200 K for 4.5 ps, cooled it to 1400 K in 9 ps and then to 100 K, and relaxed it. r²SCAN at 500 eV (PAW, Γ point, dipole correction) then relaxed it for up to 12 steps, towards 0.12 eV/Å. Atoms tagged 0 stayed where the potentials put them, and those tagged 2 moved as one body. The undoped stacks' and crystalline oxides' values were calculated beforehand in the DFT code, with the same PAW files. A threshold shift is the vacuum step of a blank, which is the same stack with a layer of HfO₂, less this stack's.", "check_against_measurements": "This method missed its check: for six elements, differences between mean shifts were 0.32 V off, where 0.25 was allowed and predicting no change gives 0.44. That supports a large change's direction, and not its size. The other quantities are unchecked. No measured shift was compared for Mo. No measured shift was compared for Pb.", "limits": "There is no silicon channel, gate metal or fixed charge, and the layer was put at the interface by hand. The potentials have no explicit long-range electrostatics. PET-MAD's energies favour large dipoles more than r²SCAN's do, so it probably exaggerates differences between layers. The slab's free faces can set its gap. The melt's height is fixed by an assumed volume for each oxide, which the added thickness mostly repeats.", "note": "This is one small glass. Its step scatters from glass to glass by 0.6 to 1.2 V, depending on the layer, so only the mean of many is a prediction. A state's shares are as the DFT code divides it among the atoms, and another division would give other shares.", "zero_of_the_shifts": "The blank only adds HfO₂ to HfO₂, which should shift nothing, yet its vacuum step lies 0.26 ± 0.05 V from that of the stack with no layer, for an unknown cause. So the zero of these shifts is unsure by about that much, and those from the blank were mostly more negative than the measured ones.", "threshold_shift_of_all_cells_V": {"mean": -0.467, "standard_error": 0.072, "cells": 124, "mean_from_the_stack_with_no_layer": -0.209}, "r2SCAN": {"vacuum_step_hafnia_less_silica_eV": -1.053, "slab_gap_eV": 2.61, "highest_filled_state_shares": {"O": 0.94, "Si": 0.0, "Hf": 0.06, "Pb": 0.0, "Mo": 0.0}, "lowest_empty_state_shares": {"O": 0.4, "Si": 0.0, "Hf": 0.02, "Pb": 0.01, "Mo": 0.56}, "threshold_shift_V": -0.496, "largest_force_left_eV_per_angstrom": 0.119, "dopants": {"Mo": {"effective_coordination_number": 4.02, "oxygen_bond_angstrom": 1.795, "share_of_its_oxygens_on_Si": 0.04, "share_of_its_oxygens_on_Hf": 0.52}, "Pb": {"effective_coordination_number": 3.62, "oxygen_bond_angstrom": 2.389, "share_of_its_oxygens_on_Si": 0.12, "share_of_its_oxygens_on_Hf": 0.25}}, "Si_O_Si_bridges": 47, "oxygens_on_one_Si": 2, "O_O_bonds": 0}, "structure_from_the_learned_potentials": {"cell_angstrom": [10.5, 10.5, 31.0], "elements": "O O Si O O O O O O O Si O O O Si Si O O Si Si O O Si Si O O Si O Si Si O Si Si Si Si Si O Si Si O Si O Si O O O O O Si O O O O O O Si O O O O O O O Si O O Si O O O O O Hf O O Hf O O O O O Hf Hf Hf O Hf O O O O Hf O O O Hf O O Hf Hf O O O O O O O Hf O O O Hf Hf Hf O O O O O O O O Hf O O O Hf Hf Hf O Hf O Hf O O Hf O O O O Hf Hf Hf O O Pb O O Mo O O Mo O O Pb Mo O Mo O O O Mo O O O O Mo O O O O O O", "tags": "0101110100101101000010010111110001110000000001010000111101111101111110002112122122111122222122111122112112122111211221212211211212222112112212211111111111111111111111111111", "positions_angstrom": [[8.918, 8.432, 8.607], [3.564, 0.356, 12.677], [9.775, 1.052, 7.373], [8.023, 10.257, 10.347], [9.408, 8.051, 11.118], [5.688, 0.682, 11.272], [4.837, 8.443, 8.205], [9.72, 6.568, 13.283], [6.283, 1.078, 8.82], [0.777, 1.049, 6.786], [6.372, 7.892, 12.076], [5.702, 6.305, 5.776], [0.723, 10.418, 11.108], [4.75, 6.5, 10.144], [7.134, 6.383, 6.648], [0.708, 10.129, 12.728], [3.78, 4.45, 5.521], [2.109, 9.531, 5.661], [1.842, 8.138, 6.502], [5.511, 2.351, 8.175], [7.604, 8.251, 13.057], [2.535, 3.349, 7.475], [4.111, 5.93, 6.172], [7.915, 3.913, 10.621], [6.579, 3.515, 7.952], [9.901, 9.348, 13.281], [0.511, 1.247, 10.183], [6.123, 3.003, 16.224], [9.183, 8.013, 12.739], [8.336, 8.682, 10.082], [4.159, 5.885, 7.796], [8.142, 3.76, 7.674], [2.794, 3.078, 9.044], [0.666, 2.556, 12.738], [2.39, 4.478, 11.586], [10.116, 5.151, 12.587], [8.94, 2.442, 7.073], [2.239, 0.499, 6.359], [9.228, 8.556, 7.016], [8.087, 7.658, 6.247], [5.133, 6.892, 8.639], [8.111, 5.044, 6.649], [3.501, 2.99, 6.21], [4.367, 2.756, 9.244], [4.866, 2.257, 6.7], [10.497, 2.371, 11.253], [2.849, 6.98, 5.853], [6.387, 4.487, 10.739], [3.508, 9.333, 8.534], [3.264, 0.193, 7.64], [6.653, 6.576, 8.191], [2.259, 8.384, 8.071], [6.924, 7.98, 10.518], [1.101, 5.416, 11.913], [2.194, 3.095, 12.456], [4.428, 10.174, 11.498], [0.204, 7.961, 6.559], [2.361, 4.307, 9.976], [7.692, 2.309, 10.815], [5.953, 6.386, 12.448], [3.917, 4.864, 11.971], [0.72, 1.113, 13.462], [8.663, 4.085, 9.185], [6.955, 0.963, 10.314], [3.655, 9.789, 10.097], [8.88, 4.732, 11.621], [5.257, 5.492, 11.311], [1.89, 1.801, 9.53], [10.4, 3.784, 13.486], [9.102, 10.183, 6.764], [2.8, 1.732, 5.428], [9.939, 0.973, 8.993], [10.305, 8.115, 25.145], [5.039, 10.097, 21.904], [8.491, 2.851, 21.539], [6.804, 2.867, 25.148], [9.577, 2.987, 16.584], [1.557, 4.16, 25.52], [3.304, 1.392, 23.758], [3.319, 5.213, 19.907], [10.303, 9.366, 23.562], [3.305, 2.866, 25.146], [9.835, 1.476, 18.104], [10.191, 9.448, 21.407], [6.342, 2.741, 19.365], [8.407, 6.716, 20.434], [8.555, 1.721, 25.572], [3.304, 6.642, 23.76], [6.806, 6.642, 23.76], [8.553, 9.41, 25.52], [8.555, 5.529, 24.047], [8.545, 0.112, 21.932], [10.306, 6.644, 23.756], [1.554, 1.719, 25.57], [1.744, 1.237, 20.004], [6.746, 10.451, 19.693], [3.695, 7.658, 20.427], [10.136, 3.91, 21.347], [3.305, 8.116, 25.147], [5.054, 1.72, 25.571], [1.56, 0.112, 21.862], [10.354, 0.432, 19.814], [10.304, 1.393, 23.759], [2.286, 9.622, 15.92], [4.881, 0.803, 17.738], [5.055, 6.97, 25.572], [5.161, 6.267, 20.107], [6.804, 9.365, 23.563], [10.304, 4.117, 23.565], [7.934, 4.193, 14.447], [6.944, 9.438, 21.504], [6.69, 3.652, 21.456], [6.806, 8.114, 25.147], [5.759, 5.71, 15.43], [8.721, 6.662, 18.364], [5.05, 4.16, 25.52], [8.551, 4.162, 25.522], [9.763, 3.139, 19.189], [6.805, 1.392, 23.76], [3.021, 10.244, 19.701], [8.557, 6.969, 25.572], [5.054, 0.279, 24.047], [6.538, 7.74, 20.437], [1.597, 5.295, 21.917], [3.304, 4.116, 23.562], [1.779, 6.532, 20.317], [3.308, 3.82, 21.416], [1.553, 0.28, 24.044], [5.016, 5.28, 21.902], [5.054, 5.53, 24.047], [5.054, 9.41, 25.52], [8.553, 0.281, 24.047], [6.804, 4.115, 23.564], [1.38, 8.112, 21.474], [3.194, 9.289, 21.465], [1.553, 9.41, 25.518], [7.881, 1.519, 14.59], [8.793, 5.405, 21.929], [3.305, 9.364, 23.563], [10.305, 2.866, 25.148], [9.714, 4.788, 17.841], [1.554, 5.53, 24.047], [1.553, 6.969, 25.572], [4.926, 2.705, 21.586], [4.494, 2.021, 14.099], [9.95, 9.38, 17.216], [10.455, 6.459, 16.746], [3.287, 9.394, 14.45], [3.133, 2.636, 19.317], [6.947, 5.182, 20.134], [7.915, 2.916, 15.552], [8.591, 8.136, 21.851], [9.768, 8.274, 19.75], [3.639, 9.136, 17.711], [10.27, 7.837, 17.917], [7.723, 4.67, 17.208], [6.378, 1.217, 18.517], [1.88, 9.115, 13.179], [2.828, 2.353, 15.974], [1.319, 4.27, 17.534], [2.678, 3.139, 17.519], [5.476, 6.238, 18.089], [4.64, 10.493, 14.983], [10.447, 5.499, 19.823], [1.318, 1.563, 17.972], [5.916, 4.932, 16.888], [1.505, 7.725, 18.532], [5.064, 8.83, 12.176], [4.146, 4.19, 17.323], [3.955, 7.859, 14.685], [1.453, 2.801, 21.305], [7.872, 1.168, 17.468]]}, "structure_after_r2SCAN": {"cell_angstrom": [10.5, 10.5, 31.0], "elements": "O O Si O O O O O O O Si O O O Si Si O O Si Si O O Si Si O O Si O Si Si O Si Si Si Si Si O Si Si O Si O Si O O O O O Si O O O O O O Si O O O O O O O Si O O Si O O O O O Hf O O Hf O O O O O Hf Hf Hf O Hf O O O O Hf O O O Hf O O Hf Hf O O O O O O O Hf O O O Hf Hf Hf O O O O O O O O Hf O O O Hf Hf Hf O Hf O Hf O O Hf O O O O Hf Hf Hf O O Pb O O Mo O O Mo O O Pb Mo O Mo O O O Mo O O O O Mo O O O O O O", "tags": "0101110100101101000010010111110001110000000001010000111101111101111110002112122122111122222122111122112112122111211221212211211212222112112212211111111111111111111111111111", "positions_angstrom": [[8.918, 8.432, 8.607], [3.503, 0.428, 12.582], [9.775, 1.052, 7.373], [8.031, 10.282, 10.346], [9.401, 8.07, 11.116], [5.686, 0.719, 11.264], [4.837, 8.443, 8.205], [9.704, 6.591, 13.277], [6.283, 1.078, 8.82], [0.777, 1.049, 6.786], [6.363, 7.951, 12.076], [5.702, 6.305, 5.776], [0.719, 10.431, 11.11], [4.744, 6.52, 10.144], [7.134, 6.383, 6.648], [0.728, 10.152, 12.731], [3.78, 4.45, 5.521], [2.109, 9.531, 5.661], [1.842, 8.138, 6.502], [5.511, 2.351, 8.175], [7.605, 8.301, 13.047], [2.535, 3.349, 7.475], [4.111, 5.93, 6.172], [7.913, 3.939, 10.621], [6.579, 3.515, 7.952], [9.931, 9.353, 13.287], [0.509, 1.255, 10.182], [6.068, 2.954, 16.063], [9.182, 8.043, 12.735], [8.334, 8.706, 10.079], [4.159, 5.885, 7.796], [8.142, 3.76, 7.674], [2.794, 3.078, 9.044], [0.652, 2.581, 12.723], [2.385, 4.512, 11.571], [10.114, 5.187, 12.567], [8.94, 2.442, 7.073], [2.239, 0.499, 6.359], [9.228, 8.556, 7.016], [8.087, 7.658, 6.247], [5.133, 6.892, 8.639], [8.111, 5.044, 6.649], [3.501, 2.99, 6.21], [4.367, 2.756, 9.244], [4.866, 2.257, 6.7], [10.486, 2.388, 11.239], [2.849, 6.98, 5.853], [6.388, 4.523, 10.754], [3.508, 9.333, 8.534], [3.264, 0.193, 7.64], [6.653, 6.576, 8.191], [2.259, 8.384, 8.071], [6.91, 8.025, 10.517], [1.103, 5.455, 11.902], [2.176, 3.131, 12.439], [4.418, 10.224, 11.466], [0.204, 7.961, 6.559], [2.364, 4.319, 9.966], [7.679, 2.338, 10.824], [5.934, 6.447, 12.443], [3.911, 4.896, 11.97], [0.712, 1.143, 13.451], [8.663, 4.085, 9.185], [6.96, 0.985, 10.314], [3.654, 9.799, 10.083], [8.893, 4.774, 11.59], [5.256, 5.53, 11.319], [1.892, 1.807, 9.535], [10.383, 3.815, 13.462], [9.102, 10.183, 6.764], [2.8, 1.732, 5.428], [9.939, 0.973, 8.993], [10.156, 8.259, 24.876], [4.892, 10.234, 21.648], [8.347, 3.002, 21.26], [6.656, 3.011, 24.879], [9.475, 3.066, 16.33], [1.409, 4.304, 25.25], [3.156, 1.536, 23.489], [3.184, 5.351, 19.635], [10.155, 9.51, 23.293], [3.156, 3.01, 24.876], [9.731, 1.538, 17.831], [10.049, 9.578, 21.133], [6.205, 2.896, 19.064], [8.256, 6.851, 20.147], [8.406, 1.865, 25.303], [3.156, 6.787, 23.491], [6.657, 6.786, 23.49], [8.405, 9.554, 25.251], [8.407, 5.674, 23.778], [8.394, 0.247, 21.65], [10.157, 6.788, 23.487], [1.405, 1.863, 25.301], [1.606, 1.372, 19.766], [6.541, 10.627, 19.431], [3.563, 7.787, 20.2], [10.002, 4.041, 21.074], [3.156, 8.26, 24.878], [4.906, 1.864, 25.302], [1.414, 0.254, 21.604], [10.225, 0.532, 19.546], [10.156, 1.537, 23.49], [2.39, 9.86, 15.84], [4.712, 0.934, 17.488], [4.907, 7.114, 25.303], [5.022, 6.398, 19.824], [6.655, 9.509, 23.294], [10.155, 4.261, 23.296], [7.742, 4.13, 14.158], [6.791, 9.581, 21.228], [6.546, 3.801, 21.196], [6.658, 8.259, 24.878], [5.581, 5.611, 15.171], [8.629, 6.741, 18.094], [4.902, 4.305, 25.251], [8.403, 4.306, 25.253], [9.669, 3.22, 18.914], [6.656, 1.537, 23.491], [2.89, 10.388, 19.47], [8.409, 7.113, 25.303], [4.906, 0.424, 23.778], [6.395, 7.888, 20.13], [1.468, 5.436, 21.658], [3.156, 4.26, 23.293], [1.646, 6.664, 20.064], [3.167, 3.961, 21.152], [1.405, 0.424, 23.775], [4.877, 5.419, 21.629], [4.906, 5.674, 23.778], [4.906, 9.554, 25.251], [8.405, 0.425, 23.778], [6.656, 4.259, 23.295], [1.238, 8.253, 21.212], [3.048, 9.418, 21.218], [1.404, 9.554, 25.249], [7.891, 1.479, 14.392], [8.663, 5.556, 21.646], [3.156, 9.508, 23.293], [10.156, 3.01, 24.879], [9.618, 4.879, 17.574], [1.405, 5.674, 23.778], [1.405, 7.114, 25.303], [4.788, 2.855, 21.325], [4.447, 2.205, 13.952], [9.88, 9.489, 16.941], [10.362, 6.563, 16.484], [3.374, 9.541, 14.377], [2.973, 2.764, 19.09], [6.799, 5.319, 19.869], [7.83, 2.896, 15.312], [8.44, 8.284, 21.55], [9.679, 8.363, 19.475], [3.626, 9.196, 17.606], [10.185, 7.942, 17.651], [7.618, 4.757, 16.936], [6.229, 1.371, 18.218], [1.917, 9.158, 13.186], [2.719, 2.465, 15.672], [1.236, 4.373, 17.232], [2.541, 3.187, 17.254], [5.352, 6.307, 17.8], [4.737, 10.666, 14.774], [10.355, 5.584, 19.547], [1.221, 1.662, 17.703], [5.799, 4.94, 16.676], [1.42, 7.825, 18.267], [5.054, 8.894, 12.181], [4.072, 4.178, 17.126], [4.062, 8.029, 14.708], [1.31, 2.933, 21.071], [7.779, 1.22, 17.24]]}, "run_times": ["melt and quench of 2 cells with the learned potential PET-MAD, 64 runs (172 atoms): 2,298 to 9,386 s each on 4 vCPUs (AMD EPYC, Intel Xeon).", "r²SCAN relaxation, 128 runs (172 atoms): 112 to 1,208 s each on 16 vCPUs (AMD EPYC, Intel Xeon).", "HSE06 single point, 4 runs (172 atoms): 526 to 946 s each on 16 vCPUs (AMD EPYC, Intel Xeon)."]}